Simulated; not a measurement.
{"formula": "WHCl6", "space_group": "P-1", "property": "orbital make-up of the electronic states", "method": {"name": "r²SCAN+U+rVV10 (U = 3 eV on W), with Löwdin's projections of the states", "program": "our DFT code", "known_error": "In our tests on eleven compounds of Cr to Ni, VASP's U, which acts on other orbitals than our DFT code's, gave the d states 1 to 9 points more of the valence edge, in one made the lowest empty state another band's, and moved the d states' centre up by up to 0.4 eV and the anion's p down by up to 0.6 in the five where those were compared, while another choice of orbitals often changes a share by 10 to 60% of itself."}, "notes": ["Our DFT code projects the states on free atoms' orbitals, made orthogonal by Löwdin's method, and our own script averages over energy, so counts and shares are approximate.", "A shell's centre is the mean energy of the middle 80% of its filled states, over all its element's atoms, and its marks are the means around their 10% and 90% points. Its count includes its share of the bonds, so a formally empty shell has one too.", "Energies are from the valence-band top, and states are counted down to −12 eV, or −17 for W 5d and Cl 3p. A shell may have gaps between its marks, so its centre is a mean and needn't be a level. Weight in a distant band can pull a mark far out, and the centre too.", "The U lowers the filled states of the shell that it acts on and raises the empty ones, so these figures depend on its size.", "The shares of the highest filled and the lowest empty state are means over any states that are degenerate with them. Those within 0.3 eV can differ, since a flatter band nearby can outweigh that state.", "The rest of the states lies in shells that aren't named, such as most elements' outer s, or in no orbital, as between the atoms. Most metals' empty p shells aren't projected on, so their neighbours' counts and shares take in part of that weight.", "These states are calculated without spin–orbit coupling, which would split W 5d.", "The remaining notes are on the crystal's structure and ground state.", "The magnetic orders were compared without spin–orbit coupling, which is strong on W, and can change which is lowest.", "r²SCAN+U+rVV10 can choose the wrong magnetic order, or give one to a crystal that really has none.", "A U can give moments to a compound with one d electron that really has none, as it does the metal SrVO₃, and VO₂, whose ions really pair."], "caution": "The crystal's structure or ground state is in some doubt; see the notes after the results.", "structure": {"cell": {"a": 6.424, "b": 6.111, "c": 6.231, "alpha": 60.74, "beta": 62.11, "gamma": 64.76}, "sites": [["W", "1a", 0, 0, 0], ["H", "1d", 0.5, 0, 0], ["Cl", "2i", 0.2367, 0.2434, 0.609], ["Cl", "2i", 0.2355, 0.6297, 0.9128], ["Cl", "2i", 0.2615, 0.9297, 0.2219]], "relaxed_in": "r²SCAN+U+rVV10 (U = 3 eV on W)", "starting_structure": "a calculated one from the Alexandria database"}, "values": {"filled_shells": {"W 5d": {"electrons_per_atom": 4.1, "centre_eV": null, "lower_mark_eV": null, "upper_mark_eV": -1.3}, "H 1s": {"electrons_per_atom": 0.5, "centre_eV": -6.69, "lower_mark_eV": -7.1, "upper_mark_eV": -4.5}, "Cl 3p": {"electrons_per_atom": 5.3, "centre_eV": -2.69, "lower_mark_eV": -5.0, "upper_mark_eV": -1.1}}, "shares_within_0.3_eV_of_the_valence_band_top_percent": {"Cl 3p": 65, "W 5d": 34, "the rest": 1}, "shares_within_0.3_eV_of_the_conduction_band_bottom_percent": {"W 5d": 66, "Cl 3p": 32, "the rest": 2}, "shares_of_the_highest_filled_state_percent": {"Cl 3p": 67, "W 5d": 32, "the rest": 1}, "shares_of_the_lowest_empty_state_percent": {"W 5d": 69, "Cl 3p": 28, "the rest": 3}}, "ground_state": {"method": "r²SCAN+U+rVV10", "program": "our DFT code", "energy_above_hull_meV_per_atom": 33, "magnetic_order": "antiferromagnetic"}, "notes_on_the_results": {"notes": ["Part of W 5d lies far down, among the s bands, which pull its lower mark down to −10.5 eV, and can pull its centre too, which comes out at −4.16 eV, so neither is given as a value.", "The remaining notes are on the crystal's structure and ground state.", "The electrons with a U may settle in several states, and this is the lowest that a search found in this cell.", "The gap in r²SCAN+U+rVV10 may be too narrow, but a U on Mo or W can also open a gap in a crystal that is really a metal."]}, "run_times": {"this_property": ["Our DFT code, r²SCAN+U+rVV10 single point with density of states (16 atoms, 75 k-points, 600-point k-mesh for the density of states, spin-polarised): 89 s on 16 vCPUs (Intel Xeon)."]}}